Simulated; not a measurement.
{"formula": "Na3Pr2TmSe6", "space_group": "C2/m", "property": "relaxed structure and formation energy", "method": {"name": "r²SCAN+rVV10", "program": "our DFT code"}, "notes": ["A learned potential took the relaxation's first steps, and DFT finished it. No distortion of lower symmetry was looked for, except any that an order of spins or orbitals brings, so the crystal may be unstable against one.", "The hull is built from a list of measured and predicted phases of these elements, in the same method. Most of those were relaxed by a learned potential and then loosely by DFT, which in a few left the potential's cell as it was.", "A label such as Na1 counts that element's sites, in the structure's order.", "The formation energy is relative to bcc Na, double hcp Pr, hcp Tm (taken without spin, though weak 5d moments would lower that metal by about 25 meV per atom in r²SCAN with 4f frozen) and trigonal Se.", "Our list of phases has no other structure of this formula, so none was compared.", "Pr and Tm are calculated as trivalent, with their 4f electrons held in the core, so those moments and levels are left out. Their PAW files are pslibrary's, regenerated with an added f projector that was set by agreement with VASP.", "Holding 4f in the core leaves false steps in formation energy from one lanthanide to the next. The energy above the hull mostly cancels these steps. A frozen 4f shell overstates the lanthanides' contraction. In our r²SCAN tests against measured cells, insulators' volumes were typically 2% too large with Pr or Nd and 1 to 2% too small with Dy to Tm, against 0.5% too large with Y, La or Lu. Tm's empty 4f level may really lie below the conduction band, and narrow the gap.", "The gap in r²SCAN+rVV10 is usually too narrow, unless a real 4f level lies inside it."], "values": {"formation_energy_eV_per_atom": -1.953, "energy_above_hull_meV_per_atom": 8, "band_gap_eV": 2.11, "gap_is_direct": false, "least_direct_gap_eV": 2.44, "density_g_per_cm3": 5.22, "volume_Å3_per_atom": 26.35, "magnetic_order_without_4f_moments": "none", "dimensions_of_bonding": 3, "is_polar": false, "nearest_neighbours_Å": {"Tm–Se": 2.84, "Pr–Se": 2.96, "Na–Se": 2.99}, "neighbours": {"Na1": "6 Se (4 at 2.99 and 2 at 3.11 Å) [NaSe₆ octahedron, angles 85 to 95°]", "Na2": "6 Se (2 at 2.99, 2 at 3.00 and 2 at 3.09 Å) [NaSe₆ octahedron, angles 85 to 93°]", "Pr": "6 Se (2 at 2.96 and 4 at 2.97 Å) [PrSe₆ octahedron, angles 85 to 93°]", "Tm": "6 Se (2 at 2.84 and 4 at 2.85 Å) [TmSe₆ octahedron]", "Se1": "1 Tm at 2.84 Å, 2 Pr at 2.96 Å and 3 Na (2 at 3.00 and 1 at 3.11 Å)", "Se2": "1 Tm at 2.85 Å, 2 Pr at 2.97 Å and 3 Na (2 at 2.99 and 1 at 3.09 Å)"}, "lowest_mixture_of_other_formulas": [{"formula": "NaPrSe2", "space_group": "R-3m", "share_of_atoms": 0.667, "formation_energy_eV_per_atom": -1.947, "structure_is_from": "the Materials Project"}, {"formula": "NaTmSe2", "space_group": "R-3m", "share_of_atoms": 0.333, "formation_energy_eV_per_atom": -1.99, "structure_is_by_analogy": true}], "energy_above_that_mixture_meV_per_atom": 8}, "structure": {"cell": {"a": 7.286, "b": 12.622, "c": 7.295, "beta": 109.5}, "sites": [["Na", "2a", 0, 0, 0], ["Na", "4g", 0, 0.3316, 0], ["Pr", "4h", 0, 0.1663, 0.5], ["Tm", "2d", 0, 0.5, 0.5], ["Se", "4i", 0.2595, 0, 0.7369], ["Se", "8j", 0.2393, 0.3399, 0.7381]], "relaxed_in": "r²SCAN+rVV10", "before_relaxation": {"source": "a calculated one from the Alexandria database", "space_group": "C2/m", "cell": {"a": 7.35, "b": 12.736, "c": 7.436, "beta": 109.27}, "sites": [["Na", "2a", 0, 0, 0], ["Na", "4g", 0, 0.3325, 0], ["Pr", "4h", 0, 0.1665, 0.5], ["Tm", "2d", 0, 0.5, 0.5], ["Se", "4i", 0.2573, 0, 0.7327], ["Se", "8j", 0.2384, 0.3396, 0.7342]]}}, "notes_on_the_results": {"notes": ["Through its 6 Se, each Na shares edges with 6 Na, 4 Pr and 2 Tm, and corners with 4 Pr and 2 Tm. Through its 6 Se, Pr shares edges with 6 Na, 3 Pr and 3 Tm, and corners with 6 Na. Through its 6 Se, Tm shares edges with 6 Na and 6 Pr, and corners with 6 Na.", "No moments survive from a start with parallel spins.", "The band gap is indirect, from Γ to the zone-boundary point k = (0, 1, 0). The least direct gap lies at the zone-boundary point k = (0.5, 0.5, −0.5). Here k is in the reciprocal axes of the conventional cell."], "on_the_method": {"known_error": "On compounds with a large volume per atom in our tests, it missed measured formation enthalpies by 0.06 eV per atom and volumes by 1.7% on average. Its competing phases and elements may have used any of our builds. Put on one zero, their energies agreed within 0.13 meV per atom in nine of ten, but about one magnetic run in fifty ended in another state."}}, "run_times": {"relaxation_and_ground_state": ["The learned potential PET-OMat, first guess at the structure, which DFT may not use (12 atoms): 7 s on 4 vCPUs (AMD EPYC).", "Our DFT code, r²SCAN+rVV10 single point (12 atoms, 40 k-points, spin-polarised): 34 s on 4 vCPUs (Intel Xeon).", "Our DFT code, r²SCAN+rVV10 single point (12 atoms, 5×5×5 k-mesh): 5 s on 16 vCPUs (AMD EPYC).", "Our DFT code, r²SCAN+rVV10 relaxation (12 atoms, 40 k-points, 5 steps): 8 s on 16 vCPUs (Intel Xeon).", "Our DFT code, r²SCAN+rVV10 single point with band energies, 2 runs (12 atoms, 36 k-points): 12 s (bands at 48 k-points) and 14 s (bands at 79 k-points) on 16 vCPUs (Intel Xeon).", "Our DFT code, r²SCAN+rVV10 single point with band energies (12 atoms, 36 k-points, bands at 15 k-points): 22 s on 4 vCPUs (Intel Xeon).", "Together these used 15 vCPU-minutes."]}}